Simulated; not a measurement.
{"formula": "Pt2Te", "space_group": "P6_3/mmc", "property": "phonon spectrum", "method": {"name": "harmonic phonons by finite displacements in r²SCAN", "program": "The DFT code for the forces and phonopy 4.13 for the interpolation, with our own scripts for the force constants and sums", "known_error": "In our tests on crystals that r²SCAN makes metals without moments, the entropy at 298 K was typically 2% from the measured one and at worst 13% too low (13 crystals), the highest optical frequency at Γ, without any longitudinal shift, typically 4% and at worst 14% (14), and the zone's boundary wasn't tested."}, "notes": ["The force constants are from frozen waves at 8 distinct wavevectors, on a superlattice that is at least 15 Å across.", "The electrons are smeared by 0.15 eV, which weakens any anomaly that comes from the Fermi surface.", "The sums over the modes are given whether or not the crystal survives to each temperature, and leave out anharmonicity, thermal expansion and the electrons' part.", "The k-points can move a metal's low modes far: in our tests a denser mesh raised one by half in one metal, and made a large imaginary one real in another.", "An instability that the Fermi surface causes between the calculated wavevectors could be missed, as could a weak one to a uniform strain.", "The Debye temperature is that of a Debye spectrum with the same mean frequency, and can lie far from the usual one, which rests on the sound waves.", "The dispersion's lines are in the reciprocal axes of the conventional cell, and run from Γ up to the wave that doubles the primitive cell. A point with * is interpolated, which is least sure for the lowest branches, and can make a real mode imaginary.", "The values leave out spin–orbit coupling."], "values": {"has_imaginary_modes": false, "highest_frequency_cm-1": 192, "optical_frequencies_at_gamma_cm-1": [51, 51, 100, 100, 115, 119, 125, 133, 133, 142, 142, 144, 149, 164, 164], "frequencies_at_zone_boundary_cm-1": {"A": [36, 36, 36, 36, 68, 68, 113, 113, 113, 113, 130, 130, 147, 147, 155, 155, 155, 155], "L": [47, 47, 71, 71, 94, 94, 97, 97, 120, 120, 136, 136, 137, 137, 149, 149, 188, 188], "M": [54, 62, 69, 79, 86, 91, 102, 102, 106, 133, 134, 138, 139, 139, 144, 165, 187, 192]}, "dispersion_cm-1": {"(ζ, 0, 0)": {"ζ = 0": [0, 0, 0, 51, 51, 100, 100, 115, 119, 125, 133, 133, 142, 142, 144, 149, 164, 164], "ζ = 1/8*": [21, 25, 45, 54, 56, 85, 100, 118, 120, 126, 129, 134, 139, 142, 144, 161, 164, 167], "ζ = 1/4": [40, 41, 64, 68, 68, 82, 103, 108, 113, 117, 134, 134, 139, 141, 148, 163, 170, 179], "ζ = 3/8*": [42, 55, 71, 80, 85, 89, 94, 106, 109, 122, 134, 135, 139, 143, 148, 163, 181, 189], "ζ = 1/2": [54, 62, 69, 79, 86, 91, 102, 102, 106, 133, 134, 138, 139, 139, 144, 165, 187, 192]}, "(ζ, ζ, 0)": {"ζ = 0": [0, 0, 0, 51, 51, 100, 100, 115, 119, 125, 133, 133, 142, 142, 144, 149, 164, 164], "ζ = 1/6*": [51, 52, 57, 66, 76, 81, 104, 112, 114, 115, 134, 135, 139, 143, 152, 159, 173, 182], "ζ = 1/4": [60, 61, 68, 80, 84, 84, 94, 107, 113, 129, 131, 135, 138, 146, 159, 161, 183, 187], "ζ = 1/3*": [54, 67, 67, 88, 88, 88, 96, 101, 120, 120, 133, 136, 136, 151, 163, 163, 186, 186], "ζ = 1/2": [54, 62, 69, 79, 86, 91, 102, 102, 106, 133, 134, 138, 139, 139, 144, 165, 187, 192]}, "(0, 0, ζ)": {"ζ = 0": [0, 0, 0, 51, 51, 100, 100, 115, 119, 125, 133, 133, 142, 142, 144, 149, 164, 164], "ζ = 1/8*": [10, 10, 18, 50, 50, 101, 101, 107, 124, 126, 131, 131, 144, 144, 145, 149, 164, 164], "ζ = 1/4*": [19, 19, 35, 48, 48, 96, 103, 103, 125, 125, 127, 129, 145, 148, 148, 148, 162, 162], "ζ = 3/8*": [28, 28, 43, 43, 52, 83, 108, 108, 119, 119, 129, 131, 146, 147, 152, 152, 159, 159], "ζ = 1/2": [36, 36, 36, 36, 68, 68, 113, 113, 113, 113, 130, 130, 147, 147, 155, 155, 155, 155]}}, "density_of_states": {"bin_width_cm-1": 10, "percent_of_modes": [0, 0, 1, 1, 4, 6, 6, 7, 7, 5, 6, 8, 8, 12, 9, 5, 5, 3, 7, 0]}, "mean_frequency_cm-1": 115, "mean_frequency_by_element_cm-1": {"Pt": 108, "Te": 128}, "debye_temperature_of_the_mean_frequency_K": 220, "widest_gap_cm-1": 0, "zero_point_energy_meV_per_atom": 21.3, "vibrational_free_energy_meV_per_atom": {"50 K": 20, "100 K": 14, "200 K": -12, "298 K": -51, "600 K": -212, "1000 K": -486}, "vibrational_entropy_J_per_K_mol_atoms": {"50 K": 6.3, "100 K": 17.3, "200 K": 32.5, "298 K": 42.1, "600 K": 59.2, "1000 K": 71.9}, "isochoric_heat_capacity_J_per_K_mol_atoms": {"50 K": 11.5, "100 K": 19.7, "200 K": 23.4, "298 K": 24.2, "600 K": 24.8, "1000 K": 24.9}, "isochoric_specific_heat_at_298_K_J_per_g_K": 0.14, "mean_on_site_force_constant_N_per_m": {"Pt": 150, "Te": 137}, "rms_displacement_along_one_axis_at_298_K_Å": {"Pt": 0.078, "Te": 0.084}, "rms_displacement_along_one_axis_at_0_K_Å": {"Pt": 0.031, "Te": 0.035}, "rms_displacement_by_axis_at_298_K_Å": {"Pt": {"c": 0.076, "perpendicular to c": 0.079}, "Te": {"c": 0.102, "perpendicular to c": 0.073}}}, "structure": {"cell": {"a": 3.91, "c": 8.866}, "sites": [["Pt", "4f", "1/3", "2/3", 0.0841], ["Te", "2b", 0, 0, 0.25]], "relaxed_in": "r²SCAN", "starting_structure": "a calculated one from the Alexandria database"}, "ground_state": {"method": "r²SCAN", "program": "dft", "energy_above_hull_meV_per_atom": 65, "magnetic_order": "none"}, "notes_on_the_results": {"notes": ["The zone's boundary is listed only where a wave doubles the cell. The softest mode there has 85% of its kinetic energy on Pt and 15% on Te, and moves the atoms mostly perpendicular to c. Pt moves furthest.", "The spectrum has no gap wider than 6 cm⁻¹."]}, "run_times": {"this_property": ["r²SCAN single point (6 atoms, 1,152 k-points): 15 s on 4 vCPUs (Intel Xeon).", "r²SCAN single point, 24 runs: from 23 s (6 atoms, 1,152 k-points) to 4.7 min (24 atoms, 288 k-points) on 16 vCPUs (Intel Xeon), summing to 51 min.", "phonopy, phonon spectrum and thermal properties from given force constants (6 atoms): 2 s on 4 vCPUs (AMD EPYC).", "phonopy, phonon density of states from given force constants (6 atoms): 2 s on 4 vCPUs (AMD EPYC).", "phonopy, phonon dispersion from given force constants (6 atoms): 2 s on 4 vCPUs (AMD EPYC).", "Together these used 14 vCPU-hours."]}}